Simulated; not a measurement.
{"formula": "Cs2RbHgH5", "space_group": "I4/mcm", "property": "refractive index and optical absorption", "method": {"name": "r²SCAN by independent particles, moved to HSE06's gap, without excitons, local fields, phonons or spin–orbit coupling", "program": "dft", "known_error": "In our tests on 54 crystals with direct gaps over 1.2 eV, it missed the refractive index measured below the gap by 3% on average, while Abbe numbers were about a quarter too high, and absorption near the edge was often only half the measured."}, "notes": ["If p, d or f levels of Hg form a band edge, spin–orbit coupling mixes them, which can brighten a weak or forbidden transition, though not one that parity forbids, and can shrink the spread between polarisations.", "The onsets share the error of HSE06's gap. In our tests on 150 semiconductors to which it gave 1 to 4 eV, HSE06 missed the measured gap by 0.3 eV on average, and was up to about 1 eV too narrow in ionic ones.", "The remaining notes are on the crystal's structure and ground state.", "The gap in r²SCAN is typically 20 to 30% too narrow, by our tests."], "values": {"refractive_index_at_long_wavelengths": 1.79, "electronic_permittivity": 3.2, "refractive_index_at_589_nm": 1.85, "refractive_index_at_589_nm_by_polarisation": {"across c": 1.84, "along c": 1.86}, "birefringence_at_long_wavelengths": 0.02, "birefringence_at_589_nm": 0.025, "abbe_number": 19, "onset_of_direct_absorption_at_1_per_μm_eV": 3.94, "onset_above_band_gap_eV": 0.37, "onset_of_direct_absorption_at_10_per_μm_eV": 4.82, "direct_absorption_at_589_nm_per_μm": 0, "efficiency_of_an_ideal_solar_cell_0.5_μm_thick_by_direct_absorption_percent": 0.4}, "structure": {"cell": {"a": 8.306, "c": 12.519}, "sites": [["Cs", "8h", 0.1803, 0.6803, 0], ["Rb", "4a", 0, 0, 0.25], ["Hg", "4b", 0, 0.5, 0.25], ["H", "4c", 0, 0, 0], ["H", "16l", 0.1237, 0.6237, 0.3349]], "relaxed_in": "r²SCAN", "starting_structure": "a calculated one from the Alexandria database"}, "ground_state": {"method": "r²SCAN", "program": "dft", "energy_above_hull_meV_per_atom": 15, "magnetic_order": "none"}, "notes_on_the_results": {"notes": ["Every transition is moved up by 0.52 eV, which makes the least direct gap 3.58 eV, as in HSE06. That is also its band gap.", "The transition across r²SCAN's least direct gap, at Γ, is weak: its Kane energy 2|p|²/m is 0.54 eV, as a mean over polarisations (0.00 across c and 1.6 along c). The first transition at that point whose mean Kane energy is 1 eV or more lies 0.54 eV higher.", "Direct absorption that is under 1 per μm, but can still matter in a thick piece, begins at the least direct gap of 3.58 eV.", "Some polarisation reaches 1 per μm at 3.64 eV, and at 4.13 eV all of them do, a spread of 0.49 eV. By axis, it is first reached at 4.13 eV across c and 3.64 eV along c.", "Up to 11 eV, the mean ε₂, smoothed by 0.1 eV, has a peak of 6.1 at 5.4 eV."]}, "run_times": {"this_property": ["HSE06 single point (18 atoms, 16 k-points): 25 s on 16 vCPUs (Intel Xeon).", "r²SCAN single point with independent-particle optics (18 atoms, 75 k-points, 132 bands, k·p interpolation between the k-points): 68 s on 4 vCPUs (Intel Xeon).", "r²SCAN single point with independent-particle optics (18 atoms, 75 k-points, 1 k-point for the optics, 36 empty bands): 21 s on 4 vCPUs (Intel Xeon).", "Together these used 13 vCPU-minutes."]}}